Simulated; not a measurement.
{"formula": "Bi4In2S9", "space_group": "P-3c1", "property": "Seebeck coefficient against doping and temperature", "of": {"carriers": "electrons"}, "method": {"name": "Boltzmann equation at a constant relaxation time, on r²SCAN's bands with spin–orbit coupling and without rVV10", "program": "The DFT code and BoltzTraP2 26.3.1", "known_error": "In our tests on 18 doped crystals with gaps under 1 eV in r²SCAN, it missed 76 measured coefficients by 24 μV/K in the median, and nine in ten by under 100. Our checks add no k-points between the lines that a note describes, so a value can occasionally be off by several times what they show, above all where many bands cross near an edge, as in a supercell."}, "notes": ["Each mass is that of one parabolic band with as many electrons and the same conductivity or Seebeck coefficient. Those are of the electrons alone, and count the undoped crystal's own among them.", "The values without an axis are for grains of all orientations side by side.", "While one sign of carrier conducts, the coefficient depends on how the relaxation time changes with energy, and not on its length. The second set of values has scattering in proportion to the density of states, which in doped crystals missed measurements by more, nearly always falling short, and sometimes had the wrong sign.", "Doping only moves the Fermi level in the static crystal's bands, which is crude at 10²¹ per cm³. Phonon drag and polarons are left out, and whether the crystal can be so doped or so heated isn't calculated.", "The remaining notes are on the crystal's structure and ground state.", "The ground state's band edges weren't searched for again with spin–orbit coupling, so its gap with that may be too wide. The ground state's two gaps alone don't show whether spin–orbit coupling has inverted the bands.", "Without spin–orbit coupling, the gap in r²SCAN+rVV10 of a compound of Pb, Bi or Po can be far wider than the real one, as it is in PbTe and Bi₂Te₃.", "With spin–orbit coupling a gap in r²SCAN+rVV10 is usually too narrow, unless the bands are inverted, so it needn't be nearer the real one than the gap without."], "caution": "Some of these results are doubtful; see the notes after them.", "values": {"net_doping_per_cm3": [1e+18, 1e+19, 1e+20, 1e+21], "seebeck_coefficient_microvolt_per_K": {"300 K": [-377, -189, -59, -42], "600 K": [-473, -285, -131, -62], "900 K": [-240, -352, -194, -76]}, "seebeck_coefficient_with_scattering_by_density_of_states_microvolt_per_K": {"300 K": [-327, -141, -16, 2], "600 K": [-408, -217, -48, 31], "900 K": [-288, -269, -93, 30]}, "seebeck_coefficient_by_axis_microvolt_per_K": {"a": {"300 K": [-377, -190, -60, -43], "600 K": [-477, -287, -133, -64], "900 K": [-326, -359, -196, -76]}, "c": {"300 K": [-374, null, null, -15], "600 K": [null, null, -110, -39], "900 K": [166, -280, -166, -67]}}, "conductivity_over_relaxation_time_1e18_per_ohm_m_s": {"300 K": [0.074, 0.71, 5.3, 26], "600 K": [0.06, 0.58, 4.6, 23], "900 K": [0.11, 0.44, 3.6, 19]}, "conductivity_over_relaxation_time_by_axis_1e18_per_ohm_m_s": {"a": {"300 K": [0.099, 0.95, 7.2, 36], "600 K": [0.081, 0.78, 6.3, 32], "900 K": [0.14, 0.6, 5.0, 27]}, "c": {"300 K": [0.024, null, null, 4.0], "600 K": [null, null, 1.2, 3.8], "900 K": [0.059, 0.12, 0.9, 3.5]}}, "undoped_seebeck_coefficient_microvolt_per_K": {"300 K": -339, "600 K": -166, "900 K": -107}, "undoped_seebeck_coefficient_with_scattering_by_density_of_states_microvolt_per_K": {"300 K": -695, "600 K": -354, "900 K": -221}, "undoped_seebeck_coefficient_by_axis_microvolt_per_K": {"a": {"300 K": -648, "600 K": -331, "900 K": -224}, "c": {"300 K": 585, "600 K": 365, "900 K": 295}}, "undoped_conductivity_over_relaxation_time_1e18_per_ohm_m_s": {"300 K": 7.2e-06, "600 K": 0.0077, "900 K": 0.099}, "undoped_conductivity_over_relaxation_time_by_axis_1e18_per_ohm_m_s": {"a": {"300 K": 8.1e-06, "600 K": 0.0088, "900 K": 0.12}, "c": {"300 K": 5.4e-06, "600 K": 0.0055, "900 K": 0.067}}, "undoped_carriers_of_each_sign_per_cm3": {"300 K": 63000000000000.0, "600 K": 8.2e+16, "900 K": 1.4e+18}, "fermi_level_above_the_conduction_band_bottom_eV": {"300 K": [-0.05, 0.02, 0.16, 0.38], "600 K": [-0.16, -0.04, 0.13, 0.37], "900 K": [-0.26, -0.13, 0.07, 0.34]}, "conductivity_mass_in_electron_masses": {"300 K": [0.38, 0.4, 0.53, 1.1], "600 K": [0.47, 0.49, 0.62, 1.2], "900 K": [0.64, 0.65, 0.77, 1.5]}, "seebeck_mass_in_electron_masses": {"300 K": [0.4, 0.4, 0.43, 1.4], "600 K": [0.45, 0.45, 0.55, 1.1], "900 K": [0.56, 0.57, 0.65, 0.87]}, "highest_power_factor_over_relaxation_time_1e10_W_per_m_K2_s": {"300 K": 5.3, "600 K": 11, "900 K": 16}, "doping_at_that_power_factor_per_cm3": {"300 K": 7e+20, "600 K": 5e+20, "900 K": 4e+20}, "seebeck_coefficient_at_that_power_factor_microvolt_per_K": {"300 K": -53, "600 K": -86, "900 K": -128}, "with_a_coefficient_of_at_least_100_microvolt_per_K": {"highest_power_factor_over_relaxation_time_1e10_W_per_m_K2_s": {"300 K": 2.7, "600 K": 10}, "doping_at_that_power_factor_per_cm3": {"300 K": 2e+19, "600 K": 3e+20}, "seebeck_coefficient_at_that_power_factor_microvolt_per_K": {"300 K": -147, "600 K": -100}}, "gap_of_these_bands_eV": 0.62}, "structure": {"cell": {"a": 6.896, "c": 18.559}, "sites": [["Bi", "4d", "1/3", "2/3", 0.02], ["Bi", "4d", "1/3", "2/3", 0.3137], ["In", "4c", 0, 0, 0.1509], ["S", "6f", 0.2833, 0, 0.25], ["S", "12g", 0.0316, 0.348, 0.9142]], "relaxed_in": "r²SCAN+rVV10", "starting_structure": "a calculated one from the Alexandria database"}, "ground_state": {"method": "r²SCAN+rVV10", "program": "dft", "energy_above_hull_meV_per_atom": 69, "magnetic_order": "none"}, "notes_on_the_results": {"notes": ["The undoped crystal's own electrons and holes change the coefficient by 10 μV/K or more up to 10¹⁹ per cm³ at 900 K, and the second set's often at heavier doping and lower temperature too. Those values hang on the gap, and on giving electrons and holes the same relaxation time. r²SCAN usually makes a gap too narrow. HSE06 gives these bands a gap of 0.86 eV.", "The bands have a gap of 0.62 eV, against a gap of 0.98 eV without spin–orbit coupling.", "The sums count the calculated bands' states within 1.2 eV of the band edges, with BoltzTraP2's limit on the Fermi function's argument (fd._FD_XMAX) set to 60. For the second set, our script finds the mean squared velocity at each energy in bins of 0.005 meV, on up to eight randomly shifted k-meshes.", "BoltzTraP2 interpolated the bands from 246 k-points that symmetry leaves distinct, and misses further points near the edges by about 2 meV. The crystal's lattice planes lie up to 18.6 Å apart, so each k-point near a band edge was put on a line of 16 across the zone, at right angles to those planes. As a check, the sums were repeated with lines of half as many, and with a Fourier series that is smoother from one line to the next, each time with other random shifts. That changes the given tables of Seebeck coefficients and conductivities by 5% or less, with a coefficient's size taken as at least 86 μV/K and at most 500. Any that it changes by over 5%, or doesn't give, is null, as is an axis's coefficient wherever its conductivity is. So is any mass or power factor that rests on one, or itself changes by over 10%, or whose best doping isn't settled.", "The undoped values hang on the gap, and the coefficient above all on the assumption that electrons and holes have the same relaxation time. At 300 and 600 K they hold only for a perfect crystal, since a real one's defects can outnumber so few carriers.", "The highest power factor is sought among the dopings of 10¹⁷ to 10²¹ per cm³ that give the coefficient the carriers' own sign, and leave the Fermi level within 0.5 eV of the gap. At 300 and 600 K its coefficient is under 100 μV/K in size, so the carriers' own conduction of heat would leave a poor thermoelectric."]}, "run_times": {"this_property": ["r²SCAN single point (30 atoms, 36 k-points): 43 s on 4 vCPUs (Intel Xeon Platinum 8259CL).", "r²SCAN single point (30 atoms, 72 k-points): 13 s on 16 vCPUs (AMD EPYC).", "r²SCAN single point with band energies, 2 runs (30 atoms, 36 k-points): 11 s (bands at 4 k-points) and 26 s (bands at 48 k-points) on 16 vCPUs (AMD EPYC).", "r²SCAN+SOC single point with band energies, 3 runs (30 atoms, 36 k-points): from 35 s (bands at 14 k-points) to 1.8 min (bands at 50 k-points) on 16 vCPUs, summing to 4.1 min.", "r²SCAN+SOC single point with band energies, 2 runs (30 atoms, 36 k-points): 4.6 min (bands at 89 k-points) and 4.7 min (bands at 90 k-points) on 16 vCPUs (Intel Xeon).", "BoltzTraP2, band interpolation and Boltzmann transport, 3 runs (30 atoms, 15 bands): from 8 s (126 irreducible k-points) to 20 s (246 irreducible k-points) on 4 vCPUs (AMD EPYC), summing to 45 s.", "Together these used 3.9 vCPU-hours."]}}